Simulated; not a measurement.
{"property": "binding of a point defect to a dislocation", "host": "SiC", "host_structure": "4H", "dislocation": "basal 90° Shockley partial", "burgers_vector": "1/3⟨1-100⟩, 1.78 Å long", "line": "⟨11-20⟩", "glide_plane": "(0001)", "core": "C core", "form": "glide set, with the single-period reconstruction, which in r²SCAN lies 0.08 eV/Å above the lowest form found", "defect": "interstitial Si", "series": ["Interstitials at the basal 90° Shockley partial (C core; single period) in 4H-SiC, by defect", "Interstitial Si at the dislocations of 4H-SiC, by dislocation"], "definition": "The defect's energy in the perfect crystal less that at its best place found at the core, each over the same cell without it, so that a positive value means attraction. The defect is defined by the atoms added and removed, and may take any shape. The main value has the Fermi level at the middle of each method's own gap, and on each side the charge that HSE06 makes stable there, among those found. The cores' own bands keep their filling.", "cell": "A periodic cell of 896 atoms, 12.3 Å long along the line, has two straight dislocations of opposite sign, joined by a ribbon of single Shockley stacking fault. Each lies 19 Å from the nearest other, and the cell was strained to cancel its mean stress, except along the line. The two cores are chemically unlike. One dislocation takes the defect.", "method": "Plane-wave PAW DFT in our DFT code, at 0 K, with no vibrations or spin–orbit coupling. Every run has a cutoff of 330 eV (the middle of its fade, and below the program's default for many elements) and Gaussian smearing of 0.01 eV. r²SCAN relaxed the structures, at its own lattice. The values in HSE06 and a dielectric-dependent r²SCAN hybrid (15.1% exact exchange, which is 1/ε∞ in r²SCAN) are single points on those. Each supercell's energy follows our DFT code's search for lower electronic states, magnetic ones included. The reference is a perfect supercell of 896 atoms with the same length along the line. Forces are under 0.02 eV/Å, at the k-point (¼, ¼, ¼). Charged cells have Kumagai and Oba's correction, with r²SCAN's static permittivity (a mean of 10.0), and the two cells are aligned by the potential at the atoms farthest from the cores. A charge counts only where our own test finds its carriers bound to the defect, and not spread through the cell or along a core. A carrier that only a hybrid's own relaxation would trap is missed.", "search": "At the core the learned potential PET-MAD made 96 relaxations, from unlike hollows and other places and from random leaps. At each charge of the main search another learned potential relaxed 76 starts. In 272 more in all, the interstitial had changed places with a near atom. DFT relaxed 27 structures: the lowest of those, and at other charges its own lowest and some with a bond opened. The perfect crystal was searched likewise, with 28 in DFT.", "known_errors": "This kind of calculation missed its small check against measurements. In Si, r²SCAN binds neutral O 44% and neutral B 90% more strongly than measured, and neutral Au 53% more weakly, though measurements average over sites. A weaker check of sites, mostly against images of nitride alloys, passed with 9 of 10: in eight cases in GaN, AlN and diamond (four from one experiment) r²SCAN puts the solute on the observed side of the core, as its size alone would, and in GaN it picks the dislocation that gathers more Al, but not the one that gathers more Mg. Binding energies in other hosts, and the charge levels, are unchecked. In 15 repeats, a cell with 1.8 times the atoms changed r²SCAN's binding by 0.025 eV (3%) on average, and by up to 0.08 eV (20%) for a charged dopant in GaAs. In 5, a longer line changed it by 0.016 eV (1%) on average. In 29 random cases, two searches from different seeds, one twice as wide and neither with exchanges of atoms, gave main values within 0.05 eV in 25. For a vacancy and an interstitial in SiC they differed by 0.6 and 0.7 eV (19 and 66%). In 6 cases the energy at some charge differed by over 0.1 eV, so the other charges and the levels are less sure. On 67 bindings in 14 semiconductors, r²SCAN in VASP differed by 0.024 eV (2%) on average, and at most by 0.18 eV (43%), for Cu in InP. That leaves out five in which VASP ended in another spin state, and those in which it gave no value. In 58 tests of r²SCAN, PBEsol and RPBE on small cells, these settings gave forces within 0.5% of those at 600 eV with the default cores.", "doubts": ["Some of these results are doubtful; see the notes after them."], "charge": {"at_the_core": 0, "in_the_perfect_crystal": 2}, "binding_energy_eV": {"r²SCAN": 6.44, "HSE06": 6.02, "dielectric-dependent r²SCAN hybrid": 6.58}, "agreement": "All find attraction. They span 0.56 eV, or 9% of their mean size.", "by_charge": {"+3": {"r²SCAN at the core": "not calculated", "r²SCAN in the perfect crystal": "a central Si with 3 C at 1.83–1.84 Å, 1.0 μB"}, "+2": {"r²SCAN at the core": "2 Si + 2 C at 1.07–1.69 Å from the defect's middle, 0.0 μB, and metastable, as freeing carriers to a band gains 0.24 eV", "r²SCAN in the perfect crystal": "a central Si with 3 C + 3 Si at 1.86–2.31 Å, 0.0 μB"}, "+1": {"r²SCAN at the core": "a central Si with 4 C at 1.70–2.09 Å, 1.0 μB", "r²SCAN in the perfect crystal": "a central C with 1 C + 3 Si at 1.44–1.92 Å, 1.0 μB", "binding_eV": {"r²SCAN": 7.02}}, "0": {"r²SCAN at the core": "1 Si + 3 C at 0.50–2.10 Å from the defect's middle, 0.0 μB", "r²SCAN in the perfect crystal": "a central C with 1 C + 3 Si at 1.48–1.85 Å, 0.0 μB", "binding_eV": {"r²SCAN": 7.44, "HSE06": 7.21}}, "−1": {"r²SCAN at the core": "a central Si with 3 C at 1.72–1.89 Å, 1.0 μB", "r²SCAN in the perfect crystal": "2 Si + 1 C at 0.85–2.08 Å from the defect's middle, 1.0 μB, and metastable, as freeing carriers to a band gains 0.45 eV"}, "−2": {"r²SCAN at the core": "a central Si with 3 C at 1.74–1.92 Å, 0.0 μB, but not stable while the clean core is neutral, so the core itself may hold these carriers", "r²SCAN in the perfect crystal": "2 Si + 1 C at 0.97–2.09 Å from the defect's middle, 0.0 μB, and metastable, as freeing carriers to a band gains 0.31 eV"}}, "charge_levels": {"about": "Transitions between the charges that count, in eV above the perfect crystal's valence edge, so with no shallow, hydrogen-like ones. HSE06 has only the charges that r²SCAN makes stable in or near its gap, at the core or in the crystal. The core's are given only within the window in which the clean core stays neutral, as judged by the clean array's bands and by opening a bond to trap two carriers.", "r²SCAN": {"crystal's_gap": 2.61, "in_the_perfect_crystal": {"+3/+2": 0.53, "+2/0": 1.8}, "window": [0.51, 2.07], "at_the_core": {"+1/0": 1.08, "0/−1": 1.98}, "binding_eV_with_the_Fermi_level_at_the_window's_ends": [5.4, 7.52]}, "HSE06": {"crystal's_gap": 3.14, "in_the_perfect_crystal": {"+3/+2": 0.87, "+2/0": 2.17}, "window": [0.51, 2.61], "at_the_core": {"+1/0": 1.43}, "binding_eV_with_the_Fermi_level_at_the_window's_ends": [4.46, 7.21]}}, "by_place": {"about": "r²SCAN's binding at each unlike place that it relaxed, with the charge 0 there and in the perfect crystal.", "columns": ["x from the core's middle (Å)", "y", "the clean site's volume (% over the crystal's)", "nearest atoms", "binding (eV)"], "rows": [[0.2, -0.2, -3.7, "1 Si + 3 C at 0.50–2.10 Å from the defect's middle", 7.44], [0.4, 0.6, -1.8, "a central Si with 4 C + 1 Si at 1.74–2.14 Å", 7.21], [2.5, -0.2, 0.3, "a central Si with 3 C at 1.70–1.80 Å", 7.21], [-2.5, 0.4, 0.9, "a central Si with 3 C at 1.71–1.83 Å", 7.09], [-0.5, 0.5, -1.5, "a central Si with 3 C + 1 Si at 1.72–2.13 Å", 7.07], [-0.6, 0.2, -1.5, "a central Si with 3 C + 1 Si at 1.76–2.10 Å", 5.85], [0.4, 0.0, -3.7, "a central Si with 3 C + 1 Si at 1.77–2.08 Å", 5.8]]}, "structures_in_r²SCAN": {"about": "Of the main states. Atoms are given in Å from the middle of the defect, with z along the line, and at the core y normal to (0001). The crystal's nearest neighbours are 1.89 Å apart. An interstitial's clean site is the six nearest atoms of the clean cell.", "clean_core": {"period_ang": 3.08, "in_6.16_ang_of_line": {"rings_of_3_4_5_or_7_atoms": {"5": 2, "7": 6}, "atoms_without_their_four_usual_neighbours": {"C bonded to 1 C and 3 Si": 4}}, "shortest_and_longest_bonds_ang": {"Si–C": [1.82, 1.99], "C–C": [1.72, 1.72]}, "least_and_greatest_bond_angle_deg": [96, 134]}, "at_the_core": {"ang_from_the_core's_middle": 0.3, "side": "level with its middle", "clean_site's_Voronoi_volume_percent_over_the_crystal's": -3.7, "electron's_potential_energy_at_the_clean_site_over_the_far_atoms'_eV": -0.36, "nearest_atoms": "1 Si + 3 C at 0.50–2.10 Å from the defect's middle", "host_atoms_that_moved_over_0.3_bonds": 4, "moment_added_to_the_cell_muB": 0.0, "atoms": ["Si -0.04 -0.18 -0.46", "C 0.95 0.11 1.00", "C -1.72 0.07 -0.64", "C 1.03 0.11 -1.83", "Si 1.88 0.96 -0.36", "C 0.13 -2.24 -0.48", "Si 1.09 -1.73 1.13", "Si -2.22 0.91 0.94", "Si -1.74 -1.80 -0.58", "C -1.39 0.25 2.42", "Si 0.45 0.83 2.65", "Si 1.08 -1.74 -2.05", "C 1.21 2.76 -0.48", "Si -1.99 0.86 -2.29", "Si -1.53 -1.63 2.51"]}, "in_the_perfect_crystal": {"nearest_atoms": "a central Si with 3 C + 3 Si at 1.86–2.31 Å", "host_atoms_that_moved_over_0.3_bonds": 1, "moment_added_to_the_cell_muB": 0.0, "charge_correction_eV": 0.28, "atoms": ["Si 0.00 0.00 0.00", "C 1.76 0.60 0.00", "C -0.88 0.60 1.52", "C -0.88 0.60 -1.52", "Si -0.89 -1.46 -1.55", "Si -0.89 -1.46 1.55", "Si 1.79 -1.46 0.00", "Si 0.98 1.33 1.69", "Si 0.98 1.33 -1.69", "Si -1.95 1.33 0.00", "C 0.92 -2.02 -1.59", "C 0.92 -2.02 1.59", "C -1.84 -2.02 0.00"]}}, "notes_on_the_results": {"doubts": ["This form of the core is metastable, and its atoms have moved, so part of the binding may be its own fall towards a lower form."]}, "run_times": ["r²SCAN relaxation of the host alone in the dipole's cell, with a search for lower electronic states, in our DFT code (896 atoms): 529 s on 32 vCPUs (AMD EPYC).", "a search of a defect's sites and shapes, with the learned potential PET-MAD, 2 runs (896 atoms): 737 to 764 s each on 16 vCPUs (AMD EPYC, Intel Xeon).", "r²SCAN relaxation of the defect in the dipole's cell, with a search for lower electronic states, in our DFT code, 27 runs (897 atoms): 34 to 156 s each on one H100.", "relaxations with a learned potential, and not DFT, 20 runs (897 atoms): 12 to 51 s each on one shared H100.", "HSE06 single point of the defect in the dipole's cell, with a search for lower electronic states, in our DFT code, 5 runs (897 atoms): 60 to 88 s each on one H100.", "HSE06 single point of the host alone in the dipole's cell, with a search for lower electronic states, in our DFT code (896 atoms): 61 s on one H200.", "r²SCAN relaxation of carriers that the clean core traps, in the dipole's cell, with a search for lower electronic states, in our DFT code, 2 runs (896 atoms): 3,020 to 3,118 s each on 32 vCPUs (AMD EPYC).", "dielectric-dependent r²SCAN hybrid single point of the defect in the dipole's cell, with a search for lower electronic states, in our DFT code (897 atoms): 85 s on one H100.", "dielectric-dependent r²SCAN hybrid single point of the host alone in the dipole's cell, with a search for lower electronic states, in our DFT code (896 atoms): 83 s on one H100.", "r²SCAN relaxation of the host alone in the perfect supercell, with a search for lower electronic states, in our DFT code (896 atoms): 455 s on 32 vCPUs (AMD EPYC).", "r²SCAN relaxation of the defect in the perfect supercell, with a search for lower electronic states, in our DFT code, 28 runs (897 atoms): 527 to 1,966 s each on 32 vCPUs (AMD EPYC, Intel Xeon).", "HSE06 single point of the defect in the perfect supercell, with a search for lower electronic states, in our DFT code, 3 runs (897 atoms): 60 to 68 s each on one H100.", "HSE06 single point of the host alone in the perfect supercell, with a search for lower electronic states, in our DFT code (896 atoms): 61 s on one H200.", "HSE06 single point of the defect in the perfect supercell, with a search for lower electronic states, in our DFT code (897 atoms): 58 s on one H200.", "dielectric-dependent r²SCAN hybrid single point of the defect in the perfect supercell, with a search for lower electronic states, in our DFT code (897 atoms): 89 s on one H100.", "dielectric-dependent r²SCAN hybrid single point of the host alone in the perfect supercell, with a search for lower electronic states, in our DFT code (896 atoms): 88 s on one H100."]}